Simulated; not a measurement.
{"series": "S adatoms on metals' fcc (110) faces", "what_changes": "the substrate's metal", "about": "These values are gathered from the members' own records, and the series may have further members that aren't given here. A pair of members is compared in the methods that have both. The methods disagree on it if two put it in opposite orders, each by more than any stated margin, and it's otherwise too close to tell if one is within that margin. Signs are counted likewise. A percentage is null where the mean size is within the margin. Agreement between methods doesn't show that they're right.", "quantities": [{"quantity": "barrier for hopping, in the easiest direction, in eV", "methods_and_checks": ["Plane-wave PAW in the DFT code. Sites and paths were searched on a learned potential that was corrected to each member's first method, and were converged in every semilocal one, while any hybrid's values are single points. A barrier for hopping is the highest saddle on the lowest route that was found from the adatom's lowest site to a copy of it, less that site's energy. On flat faces, mostly of metals, r²SCAN+rVV10's barriers have a median error of 26% against 87 measurements, which misses our mark of 20%."], "members": [{"member": "Al(110)", "note": "Its own record lists a doubt.", "r²SCAN+rVV10": 0.469, "PBEsol": 0.244, "RPBE": 0.382}, {"member": "Cu(110)", "r²SCAN+rVV10": 0.405, "PBEsol": 0.385, "RPBE": 0.336}, {"member": "Rh(110)", "note": "Its own record lists a doubt.", "PBEsol": 0.44, "r²SCAN+rVV10": 0.414, "RPBE": 0.356}, {"member": "Ag(110)", "r²SCAN+rVV10": 0.339, "PBEsol": 0.335, "RPBE": 0.267}, {"member": "Ir(110)", "note": "Its own record lists a doubt.", "PBEsol": 0.288, "r²SCAN+rVV10": 0.254, "RPBE": 0.294}], "agreement": {"margin": 0.02, "all methods": {"on_each_member's_sign": {"agree": 5, "disagree": 0}, "on_each_pair's_order": {"agree": 4, "disagree": 5, "too_close_to_tell": 1}}, "PBEsol against r²SCAN+rVV10": {"on_each_member's_sign": {"agree": 5, "disagree": 0}, "on_each_pair's_order": {"agree": 5, "disagree": 4, "too_close_to_tell": 1}, "mean_difference": -0.0378, "mean_absolute_difference_as_percent_of_the_mean_size": 16.4, "mean_absolute_difference_in_changes_between_members_as_percent_of_their_mean_size": 111.7}, "RPBE against r²SCAN+rVV10": {"on_each_member's_sign": {"agree": 5, "disagree": 0}, "on_each_pair's_order": {"agree": 8, "disagree": 1, "too_close_to_tell": 1}, "mean_difference": -0.0492, "mean_absolute_difference_as_percent_of_the_mean_size": 17.3, "mean_absolute_difference_in_changes_between_members_as_percent_of_their_mean_size": 53.1}}}, {"quantity": "barrier for hopping, in any other direction, in eV", "methods_and_checks": ["Plane-wave PAW in the DFT code. Sites and paths were searched on a learned potential that was corrected to each member's first method, and were converged in every semilocal one, while any hybrid's values are single points. A barrier for hopping is the highest saddle on the lowest route that was found from the adatom's lowest site to a copy of it, less that site's energy. On flat faces, mostly of metals, r²SCAN+rVV10's barriers have a median error of 26% against 87 measurements, which misses our mark of 20%."], "members": [{"member": "Al(110)", "note": "Its own record lists a doubt.", "r²SCAN+rVV10": 0.565, "PBEsol": 0.416, "RPBE": 0.434}, {"member": "Cu(110)", "r²SCAN+rVV10": 1.05, "PBEsol": 1.063, "RPBE": 0.754}, {"member": "Rh(110)", "note": "Its own record lists a doubt.", "PBEsol": 0.765, "r²SCAN+rVV10": 0.655, "RPBE": 0.501}, {"member": "Ag(110)", "r²SCAN+rVV10": 0.944, "PBEsol": 0.908, "RPBE": 0.636}, {"member": "Ir(110)", "note": "Its own record lists a doubt.", "PBEsol": 0.32, "r²SCAN+rVV10": 0.313, "RPBE": 0.375}], "agreement": {"margin": 0.02, "all methods": {"on_each_member's_sign": {"agree": 5, "disagree": 0}, "on_each_pair's_order": {"agree": 10, "disagree": 0}}, "PBEsol against r²SCAN+rVV10": {"on_each_member's_sign": {"agree": 5, "disagree": 0}, "on_each_pair's_order": {"agree": 10, "disagree": 0}, "mean_difference": -0.011, "mean_absolute_difference_as_percent_of_the_mean_size": 8.9, "mean_absolute_difference_in_changes_between_members_as_percent_of_their_mean_size": 30.6}, "RPBE against r²SCAN+rVV10": {"on_each_member's_sign": {"agree": 5, "disagree": 0}, "on_each_pair's_order": {"agree": 10, "disagree": 0}, "mean_difference": -0.165, "mean_absolute_difference_as_percent_of_the_mean_size": 27.0, "mean_absolute_difference_in_changes_between_members_as_percent_of_their_mean_size": 48.8}}}, {"quantity": "adsorption energy, in eV", "methods_and_checks": ["Plane-wave PAW in the DFT code. Sites and paths were searched on a learned potential that was corrected to each member's first method, and were converged in every semilocal one, while any hybrid's values are single points. An adsorption energy is from the clean slab and the free atom, and is negative where the atom binds. Against 26 measured adsorption energies of metal atoms, nearly all on metals, r²SCAN+rVV10's median error is 26% (0.53 eV; always guessing the measured median gives 15%), and it binds too strongly in 21. That misses our mark of 10%."], "members": [{"member": "Al(110)", "note": "Its own record lists a doubt.", "r²SCAN+rVV10": -5.112, "PBEsol": -5.26, "RPBE": -4.588}, {"member": "Cu(110)", "r²SCAN+rVV10": -5.226, "PBEsol": -5.4, "RPBE": -4.366}, {"member": "Rh(110)", "note": "Its own record lists a doubt.", "PBEsol": -6.196, "r²SCAN+rVV10": -5.746, "RPBE": -4.992}, {"member": "Ag(110)", "r²SCAN+rVV10": -4.35, "PBEsol": -4.506, "RPBE": -3.514}, {"member": "Ir(110)", "note": "Its own record lists a doubt.", "PBEsol": -5.879, "r²SCAN+rVV10": -5.554, "RPBE": -4.89}], "agreement": {"margin": 0.02, "all methods": {"on_each_member's_sign": {"agree": 5, "disagree": 0}, "on_each_pair's_order": {"agree": 9, "disagree": 1}}, "PBEsol against r²SCAN+rVV10": {"on_each_member's_sign": {"agree": 5, "disagree": 0}, "on_each_pair's_order": {"agree": 10, "disagree": 0}, "mean_difference": -0.251, "mean_absolute_difference_as_percent_of_the_mean_size": 4.8, "mean_absolute_difference_in_changes_between_members_as_percent_of_their_mean_size": 23.9}, "RPBE against r²SCAN+rVV10": {"on_each_member's_sign": {"agree": 5, "disagree": 0}, "on_each_pair's_order": {"agree": 9, "disagree": 1}, "mean_difference": 0.728, "mean_absolute_difference_as_percent_of_the_mean_size": 14.0, "mean_absolute_difference_in_changes_between_members_as_percent_of_their_mean_size": 26.1}}}]}